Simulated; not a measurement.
{"formula": "La3MgZn4", "space_group": "R-3m", "property": "orbital make-up of the electronic states", "method": {"name": "r²SCAN, with Löwdin's projections of the states", "program": "our DFT code", "known_error": "In our tests on 61 crystals, our DFT code and VASP agreed within 0.05 eV on a centre and 1 point on a share nine times in ten, but another choice of orbitals often changes a share by 10 to 60% of itself, and typically moves a centre by 0.1 eV, or by 0.3 for an early metal's d and 0.7 for a metal's p."}, "notes": ["Our DFT code projects the states on free atoms' orbitals, made orthogonal by Löwdin's method, and our own script averages over energy, so counts and shares are approximate.", "A shell's centre is the mean energy of the middle 80% of its filled states, over all its element's atoms, and its marks are the means around their 10% and 90% points. Its count includes its share of the bonds, so a formally empty shell has one too.", "In our tests against measurement (in arXiv:1505.05245 and arXiv:2007.11150), r²SCAN put the d states of Zn and Cd 1.6 to 3.2 eV too high.", "Energies are from the Fermi level, and states are counted down to −12 eV, or −17 for La 5d and Zn 3d. A shell may have gaps between its marks, so its centre is a mean and needn't be a level. Weight in a distant band can pull a mark far out, and the centre too.", "Densities of states are of both spins, and are converged to about 5%, except beside narrow peaks and in dips. Those at the Fermi level are averaged over about 0.1 eV, so beside a steep edge they take in its tail.", "The rest of the states lies in shells that aren't named, such as most elements' outer s, or in no orbital, as between the atoms. Most metals' empty p shells aren't projected on, so their neighbours' counts and shares take in part of that weight.", "The d shell of La is wide enough to take in part of the neighbours' states, so its weight in the filled states and at the Fermi level can be too high.", "The f shell of La is empty in the free atom, so its count is mixed in from other states, and its weight in the filled states and at the Fermi level depends much on the projection."], "values": {"filled_shells": {"La 5d": {"electrons_per_atom": 3.0, "centre_eV": -1.71, "lower_mark_eV": -4.5, "upper_mark_eV": -0.2}, "La 4f": {"electrons_per_atom": 0.2, "centre_eV": -1.04, "lower_mark_eV": -4.3, "upper_mark_eV": -0.1}, "Zn 3d": {"electrons_per_atom": 9.9, "centre_eV": -7.28, "lower_mark_eV": -7.4, "upper_mark_eV": -7.2}}, "states_at_the_fermi_level_per_eV_per_atom": 0.71, "mean_states_per_eV_per_atom_in_ranges_from_the_fermi_level": {"−1.5 to 0 eV": 0.69, "−0.3 to 0 eV": 0.71, "0 to 0.3 eV": 0.82, "0 to 1.5 eV": 0.73}, "shares_at_the_fermi_level_percent": {"La 5d": 65, "La 4f": 7, "Zn 3d": 1, "the rest": 28}, "states_at_the_fermi_level_per_eV_per_atom_of_its_element": {"La 5d": 1.22, "La 4f": 0.13, "Zn 3d": 0.013}}, "structure": {"cell": {"a": 5.125, "c": 25.925}, "sites": [["La", "3a", 0, 0, 0], ["La", "6c", 0, 0, 0.2435], ["Mg", "3b", 0, 0, 0.5], ["Zn", "6c", 0, 0, 0.1263], ["Zn", "6c", 0, 0, 0.3775]], "relaxed_in": "r²SCAN", "starting_structure": "a calculated one from the Alexandria database"}, "ground_state": {"method": "r²SCAN", "program": "our DFT code", "energy_above_hull_meV_per_atom": 53, "magnetic_order": "none"}, "notes_on_the_results": {"notes": ["Within 1.5 eV of the Fermi level the density of states, per eV and atom and averaged over about 0.1 eV, is highest (1.17) at the upper end of that range. Within 1.5 eV of the Fermi level it is lowest (0.48) at +0.95 eV."]}, "run_times": {"this_property": ["Our DFT code, r²SCAN single point with density of states (8 atoms, 8×8×8 k-mesh, 15×15×15 k-mesh for the density of states): 24 s on 16 vCPUs (AMD EPYC)."]}}